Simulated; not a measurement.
{"defect": "interstitial H", "place": "2.4 Å into the amorphous SiO₂ from interface 2, the C face, (000-1), of 4H-SiC under SiO₂", "stack": "SiO₂ on the polar faces of 4H-SiC (model 3)", "series": ["interstitial H in a stack of SiO₂ on the polar faces of 4H-SiC (model 3), by its depth at interface 2, the C face, (000-1), of 4H-SiC under SiO₂"], "model": "The clean cell has 280 atoms and is 11.1 × 11.1 Å in the plane. It repeats 15 Å of 4H-SiC and 12 Å of amorphous SiO₂, with no vacuum. In the plane the 4H-SiC has r²SCAN's lattice constant (a = 3.078 Å). The film is one small, fully bonded network of about 2.2 g/cm³, which stands in for the glass. Interface 1 has 11 Si–O bonds to the film, with one C adatom on a hollow between three Si (the H3 site). Interface 2 has six C–Si and three C–O bonds to the film. The cell is one of 48 networks that were annealed by switching bonds under a model of springs, with eight H atoms on chosen sorts of site. The learned potential PET-MAD relaxed the lowest, and r²SCAN chose among eight for a low energy, a clean gap, a small field in the channel and a usual density. The cell was aged until 47 anneals and pushes with PET-MAD proposed nothing that r²SCAN put 0.01 eV lower. r²SCAN then relaxed its atoms and its period. A real interface has many local structures, and this is only one.", "method": "Plane-wave PAW DFT in our DFT code, with waves that fade out about a cutoff of 510 eV and end at 561, the one k-point (¼, ¼, ¼) and 0.01 eV of Gaussian smearing. The meta-GGA r²SCAN and the screened hybrid HSE06 each relaxed all the atoms, at a fixed lattice. The learned potential PET-MAD, which knows no charge, relaxed 72 starts near this site and proposed 26 forms. Rough neutral single points, and then the relaxed states' orbitals, suggested which charges could be stable with the Fermi level between about -1.6 and 4.7 eV on HSE06's scale below. No charge past ±4 was tried, nor past ±2 in a cell that differs from the clean one only by an O atom or an added H. r²SCAN relaxed the likeliest forms, and some that were built by rule, with the charge +1, 0 or −1. In each charge that it held, it also relaxed any new form among the lowest two that another learned potential found from those forms and 32 or more distortions. That search had two rounds, whose starts and forms are counted together, repeats included. The second had more and other distortions, and handed up to twice as many forms to r²SCAN. HSE06 relaxed the lowest of them and further starts, with the charge +1, 0 or −1. Each charge's lowest state was then solved again, in every functional, with a free spin and a search for lower electronic states. A charge counts only if it stays at the defect. Its periodic images are removed by this study's own solution of Komsa and Pasquarello's model, with a Gaussian charge and a fitted dipole between layers of calculated permittivity, lined up at the far atoms. As a check, HSE06 relaxed each state again in a cell of twice the area, without that search. A layer's band edges are calculated apart, in the same functional on a k-mesh, and lined up by the potential at its inner atoms. They are the bulk material's, and lack a thin layer's confinement, though a monolayer's are those of the lone sheet. A crystal's have r²SCAN's shift from spin–orbit coupling, which nothing else has, and a glass's lie in the tails of its bands. No energy has vibrations or temperature.", "known_errors": "Against 10 measured levels of dangling bonds at Si and SiC under SiO₂, HSE06 was 0.58 eV off on average (28% of the gap). That failed our check, as it did no better between like cases than predicting no change. On Si its +1/0 levels were on average 0.31 eV too low (28%), and its 0/−1 levels 0.13 eV too high (12%). On SiC those of a C adatom over a second-layer C, which may not be the measured centre, were 2.01 eV too high (62%). On the hollow site, which was tried afterwards, its +1/0 level was 0.43 eV too low (13%), and its 0/−1 level 0.92 eV too high (28%). Against 46 measured levels of main-group defects in bulk crystals, placed in the middle of such stacks' channels, HSE06 gave a value for 43, and was 0.13 eV off on average (7% of the gap). That missed our marks, but beat predicting no change between like cases. Against 24 measured levels of transition metals placed likewise, HSE06 was 0.18 eV off on average (13% of the gap). That passed our check. Against 9 measured levels in insulators, which are less surely assigned, HSE06 gave a value for 7, and was 0.54 eV off on average (8% of the insulator's calculated gap), mostly too low. That missed our marks, but beat predicting no change between like cases. Against 36 measured valence offsets at insulators, HSE06 was 0.73 eV off on average (36% of their size), mostly too low. That missed our marks, but beat predicting no change between like cases. HSE06's isotropic hyperfine couplings were a median of 22% from 9 measured ones. That missed our marks, but beat predicting no change between like cases. This stack's HSE06 barrier for holes from 4H-SiC into amorphous SiO₂, at its (0001) face, is 0.30 eV (11%) under the median of 4 laboratories' measurements, which span 1.1 eV. This stack's HSE06 barrier for electrons from the valence edge of 4H-SiC into amorphous SiO₂, at its (0001) face, is 1.05 eV (18%) under one laboratory's measurement. A 4×4 k-mesh moved r²SCAN's formation energies of seven defects by up to 0.03 eV (about 1%) in a stack on Si that is 12 Å wide, and a Si vacancy's by 0.18 eV (about 5%) in one of 11 Å. The search for forms had one round unless the method says two, and it can miss a lower one, above all in a glass. After one round, a harder search put some charge over 0.1 eV lower in r²SCAN in 18 of 70 random defects, by 0.55 eV on average (19% of those formation energies) and up to 1.3. After two, a third round did so in 8 of 50 others, by 0.47 eV on average (23% of those formation energies) and up to 1.0. A state with fewer than two unpaired electrons had our DFT code's light search for lower electronic states, and its standard one lowered none of 180 such states. In 139 defects, VASP's r²SCAN levels on the same structures differed by 0.02 eV on average (0.8% of the first layer's HSE06 gap).", "notes": ["In HSE06 these atoms have left their sites in the clean stack, by up to 2.1 Å: in charge 0 and −1, O255. The energies and levels of such a charge include that rearrangement.", "In HSE06's charge 0 and −1 the defect's rebonding has left C1 short of a bond, about 5 Å away and 1.0 Å into the 4H-SiC from interface 2, the C face, (000-1), of 4H-SiC under SiO₂. In charge 0 an unpaired electron is centred there. A carrier on such an atom counts as staying at the defect, but the place given and the model of the images don't follow it there. ", "In HSE06's charge 0 and −1 one of the interface's own C–O bonds has broken (C11–O255), which takes up to two electrons. A level that breaks it may be the stack's own, and not the defect's.", "In HSE06's charge 0 and −1 the H is no atom or hydride, but still a proton on an anion, and each electron beyond charge +1 lies on the stack's own atoms beside it.", "The defect may have further levels in its own layer's wider gap, since a charge whose orbital lies in the bands of 4H-SiC can't be kept on it here.", "In charge +1 it lies 1.2 Å into the amorphous SiO₂ from interface 2, the C face, (000-1), of 4H-SiC under SiO₂."], "conventions": "Edges, levels and orbitals count from each functional's own valence edge of 4H-SiC, where that layer comes nearest to the defect. A formation energy has the Fermi level there, and exchanges atoms with H₂ molecules. Atoms keep their numbers in the clean stack. The near atoms' places count from the defect's centre, with z across the layers. Each is at its periodic image nearest that, so a bond may cross the cell's edge. An IAO charge is an atom's charge in our DFT code's intrinsic atomic orbitals. A distortion includes any shift of whole layers against each other, which so small a cell can exaggerate.", "band_edges_eV": {"HSE06": {"4H-SiC": {"valence": 0.0, "conduction": 3.13}, "amorphous SiO₂": {"valence": -2.57, "conduction": 4.9}}, "HISS": {"4H-SiC": {"valence": 0.0, "conduction": 3.67}, "amorphous SiO₂": {"valence": -2.93, "conduction": 5.61}}, "TASK": {"4H-SiC": {"valence": 0.0, "conduction": 2.96}, "amorphous SiO₂": {"valence": -2.35, "conduction": 6.14}}, "r²SCAN": {"4H-SiC": {"valence": 0.0, "conduction": 2.6}, "amorphous SiO₂": {"valence": -2.14, "conduction": 4.22}}, "G₀W₀ from HSE06, in the bulk crystal, on HSE06's scale, with no like correction to the defect's levels": {"known_error": "G₀W₀'s edges aren't shown to be better than the hybrids'. It has no vertex terms or vibrations, its gap of Si is 1.41 eV, or 26% over the 1.12 measured at room temperature, and a start from r²SCAN made seven crystals' gaps 6 to 15% narrower.", "4H-SiC": {"valence": -0.68, "conduction": 3.01}}}, "lowest held charges as the Fermi level rises through the gap of 4H-SiC": {"HSE06": ["+1", "0", "−1"], "HISS": ["+1", "0", "−1"], "TASK": ["0", "−1"], "r²SCAN": ["+1", "0", "−1"]}, "charge_transition_levels": [{"charges": "+1/0", "eV": {"HSE06": 1.05, "HISS": 1.34, "TASK": -0.33, "r²SCAN": 0.36}, "against 4H-SiC": {"in the gap": ["HSE06", "HISS", "r²SCAN"], "under the valence edge": ["TASK"]}, "in_HSE06": {"both_charges_can_be_the_lowest": true, "mass_weighted_distortion_angstrom_root_u": 12.4, "note": "The two charges differ in their bonds, so the distortion and any relaxation energy include that rebonding, which may have a barrier.", "from the edges of 4H-SiC, eV": {"over_valence": 1.05, "under_conduction": 2.09}, "from the edges of amorphous SiO₂, eV": {"over_valence": 3.62, "under_conduction": 3.85}, "eV in a cell of twice the area": 1.08}}, {"charges": "0/−1", "eV": {"HSE06": 1.94, "HISS": 2.36, "TASK": 1.62, "r²SCAN": 1.58}, "against 4H-SiC": {"in the gap": ["HSE06", "HISS", "TASK", "r²SCAN"]}, "in_HSE06": {"both_charges_can_be_the_lowest": true, "mass_weighted_distortion_angstrom_root_u": 1.5, "from the edges of 4H-SiC, eV": {"over_valence": 1.94, "under_conduction": 1.19}, "from the edges of amorphous SiO₂, eV": {"over_valence": 4.51, "under_conduction": 2.96}, "at the fixed atoms of charge 0": {"vertical_level_eV": 2.53, "relaxation_energy_eV": 0.59}, "eV in a cell of twice the area": 1.99}}], "U = E(q+1) + E(q−1) − 2E(q), in eV, by q": {"0": {"HSE06": 0.89, "HISS": 1.02, "TASK": 1.95, "r²SCAN": 1.22}}, "charge_states": [{"charge": "+1", "formation_energy_eV": {"HSE06": -0.93, "HISS": -1.25, "r²SCAN": -0.46}, "in_HSE06": {"net_spin_moment_mu_B": 0, "atoms": [{"atom": "H281", "bonds_angstrom": {"O255": 0.986}, "iao_charge": 0.42}], "new_bonds_angstrom": {"O255–H281": 0.99}, "largest_move_of_a_host_atom_angstrom": {"within 5 Å": 0.17, "beyond": 0.08}, "included_correction_for_periodic_images_eV": 0.14, "near_atoms_angstrom": {"H281": [-0.64, -0.39, 1.19], "O226": [0.8, -1.44, 0.81], "O255": [-1.31, -0.04, 1.83], "Si202": [2.3, -0.95, 1.27], "O272": [2.88, 0.47, 0.74], "Si196": [0.12, -2.94, 1.11], "O240": [0.76, -2.46, -1.87], "H184": [1.29, 2.1, 2.03], "O236": [-1.02, -3.04, -0.08], "O258": [-3.21, 0.36, 0.17], "Si197": [-2.8, 0.92, 1.6], "O234": [2.54, -0.47, -2.21], "C11": [-0.9, -0.1, 3.28], "O267": [1.55, 1.99, -2.29], "O235": [-2.13, 2.41, 1.75], "Si212": [-0.57, -3.35, -1.66], "Si27": [0.88, 0.39, 3.73]}}, "change of HSE06's formation energy in a cell of twice the area, eV": -0.01, "higher_forms_without_the_electronic_search": {"r²SCAN": [{"eV_higher": 0.29, "net_spin_moment_mu_B": 0, "new_bonds_angstrom": {"O226–H281": 1.06}}, {"eV_higher": 0.42, "net_spin_moment_mu_B": 0, "new_bonds_angstrom": {"O236–H281": 0.97}}, {"eV_higher": 0.55, "net_spin_moment_mu_B": 0, "new_bonds_angstrom": {"C11–Si197": 1.95, "O255–H281": 0.96}, "broken_bonds_angstrom": {"C1–Si197": 3.27, "C11–O255": 3.0}}, {"eV_higher": 0.89, "net_spin_moment_mu_B": 0, "new_bonds_angstrom": {"O258–H281": 0.97}}]}}, {"charge": "0", "formation_energy_eV": {"HSE06": 0.12, "HISS": 0.09, "r²SCAN": -0.1}, "in_HSE06": {"net_spin_moment_mu_B": 1, "atoms": [{"atom": "H281", "bonds_angstrom": {"O255": 0.962}, "iao_charge": 0.4}, {"atom": "C1", "bonds_angstrom": {"Si24": 1.826, "Si16": 1.832, "Si30": 1.833}, "bond_angles_degrees": [112.8, 115.3, 116.8], "iao_charge": -0.83, "iao_charge_in_the_clean_stack": -1.09}, {"atom": "Si197", "bonds_angstrom": {"O255": 1.618, "O258": 1.658, "O235": 1.66, "C11": 1.949}, "bond_angles_degrees": [102.0, 106.0, 107.2, 107.7, 112.8, 120.0], "iao_charge": 1.63, "iao_charge_in_the_clean_stack": 1.64}, {"atom": "C11", "bonds_angstrom": {"Si16": 1.887, "Si21": 1.898, "Si27": 1.933, "Si197": 1.949}, "bond_angles_degrees": [89.4, 105.1, 106.1, 107.0, 117.3, 128.1], "iao_charge": -1.07, "iao_charge_in_the_clean_stack": -0.57}, {"atom": "O255", "bonds_angstrom": {"H281": 0.962, "Si197": 1.618}, "bond_angles_degrees": [116.3], "iao_charge": -0.84, "iao_charge_in_the_clean_stack": -0.66}], "new_bonds_angstrom": {"C11–Si197": 1.95, "O255–H281": 0.96}, "broken_bonds_angstrom": {"C1–Si197": 3.15, "C11–O255": 2.98}, "largest_move_of_a_host_atom_angstrom": {"within 5 Å": 2.09, "beyond": 0.33}, "hirshfeld_spins": {"C1": 0.6}, "hyperfine_couplings_MHz": [{"atom": "C1", "isotope": "C-13", "isotropic": 105.4, "principal_values": [39.2, 39.3, 237.6]}, {"atom": "Si24", "isotope": "Si-29", "isotropic": 33.1, "principal_values": [31.6, 32.6, 35.2]}, {"atom": "C39", "isotope": "C-13", "isotropic": 24.7, "principal_values": [19.6, 19.8, 34.5]}, {"atom": "Si30", "isotope": "Si-29", "isotropic": 32.3, "principal_values": [30.9, 31.9, 34.0]}], "localised_orbitals": [{"eV": 2.51, "spin": "down", "filling": 0.0, "share_on_the_near_atoms": 0.73, "largest_shares": {"C1": 0.55}}], "included_correction_for_periodic_images_eV": 0.0, "near_atoms_angstrom": {"H281": [0.0, 0.0, 0.0], "O255": [-0.41, 0.84, 0.22], "O226": [0.98, -1.55, 0.7], "Si197": [-1.59, 0.8, 1.33], "Si202": [2.4, -0.96, 1.25], "O258": [-2.95, 0.24, 0.56], "O272": [3.0, 0.47, 0.73], "Si196": [0.18, -2.95, 1.08], "C11": [-1.02, 0.0, 3.01], "O236": [-0.97, -3.04, -0.12], "H184": [1.23, 2.18, 2.03], "O240": [0.8, -2.51, -1.93], "O234": [2.58, -0.52, -2.17], "O267": [1.69, 1.98, -2.24], "O235": [-1.86, 2.37, 1.77], "Si27": [0.76, 0.42, 3.64], "Si212": [-0.53, -3.38, -1.68], "Si21": [-1.37, -1.75, 3.65], "Si16": [-2.21, 1.14, 3.93], "C1": [-3.91, 0.65, 3.45], "Si30": [-4.31, -1.08, 3.9], "Si24": [-5.2, 1.9, 3.78]}}, "change of HSE06's formation energy in a cell of twice the area, eV": 0.02, "higher_forms_without_the_electronic_search": {"r²SCAN": [{"eV_higher": 0.05, "net_spin_moment_mu_B": 1, "new_bonds_angstrom": {"C11–Si197": 1.94, "O255–H281": 0.96}, "broken_bonds_angstrom": {"C1–Si197": 3.17, "C11–O255": 2.92}}, {"eV_higher": 0.94, "net_spin_moment_mu_B": 1, "new_bonds_angstrom": {"O255–H281": 0.96}, "broken_bonds_angstrom": {"C11–O255": 2.5}}, {"eV_higher": 2.35, "net_spin_moment_mu_B": 1}]}}, {"charge": "−1", "formation_energy_eV": {"HSE06": 2.06, "HISS": 2.45, "r²SCAN": 1.48}, "in_HSE06": {"net_spin_moment_mu_B": 0, "atoms": [{"atom": "H281", "bonds_angstrom": {"O255": 0.96}, "iao_charge": 0.39}, {"atom": "C1", "bonds_angstrom": {"Si16": 1.774, "Si24": 1.786, "Si30": 1.787}, "bond_angles_degrees": [109.7, 111.7, 112.6], "iao_charge": -1.2, "iao_charge_in_the_clean_stack": -1.09}, {"atom": "Si197", "bonds_angstrom": {"O255": 1.634, "O235": 1.664, "O258": 1.664, "C11": 1.959}, "bond_angles_degrees": [102.7, 102.7, 103.3, 109.2, 111.7, 125.2], "iao_charge": 1.61, "iao_charge_in_the_clean_stack": 1.64}, {"atom": "C11", "bonds_angstrom": {"Si21": 1.883, "Si16": 1.906, "Si27": 1.916, "Si197": 1.959}, "bond_angles_degrees": [86.7, 105.4, 105.7, 109.6, 118.7, 126.8], "iao_charge": -1.08, "iao_charge_in_the_clean_stack": -0.57}, {"atom": "O255", "bonds_angstrom": {"H281": 0.96, "Si197": 1.634}, "bond_angles_degrees": [115.2], "iao_charge": -0.86, "iao_charge_in_the_clean_stack": -0.66}], "new_bonds_angstrom": {"C11–Si197": 1.96, "O255–H281": 0.96}, "broken_bonds_angstrom": {"C1–Si197": 2.96, "C11–O255": 2.93}, "largest_move_of_a_host_atom_angstrom": {"within 5 Å": 2.03, "beyond": 0.25}, "included_correction_for_periodic_images_eV": 0.03, "near_atoms_angstrom": {"H281": [-0.03, -0.02, 0.06], "O255": [-0.41, 0.84, 0.28], "O226": [0.98, -1.56, 0.71], "Si197": [-1.64, 0.79, 1.36], "Si202": [2.41, -0.97, 1.24], "O258": [-2.92, 0.24, 0.46], "O272": [3.01, 0.45, 0.73], "Si196": [0.19, -2.95, 1.09], "C11": [-1.0, -0.01, 3.03], "O236": [-0.96, -3.05, -0.11], "H184": [1.25, 2.16, 2.03], "O240": [0.81, -2.52, -1.93], "O234": [2.58, -0.53, -2.19], "O267": [1.68, 1.98, -2.26], "O235": [-1.83, 2.39, 1.77], "Si27": [0.77, 0.41, 3.63], "Si212": [-0.52, -3.39, -1.67], "Si21": [-1.36, -1.75, 3.65], "Si16": [-2.26, 1.11, 3.92], "C1": [-3.86, 0.65, 3.31], "Si30": [-4.26, -1.01, 3.87], "Si24": [-5.11, 1.84, 3.76]}}, "change of HSE06's formation energy in a cell of twice the area, eV": 0.07, "higher_forms_without_the_electronic_search": {"r²SCAN": [{"eV_higher": 0.05, "net_spin_moment_mu_B": 0, "new_bonds_angstrom": {"C11–Si197": 1.94, "O255–H281": 0.96}, "broken_bonds_angstrom": {"C1–Si197": 2.99, "C11–O255": 2.88}}, {"eV_higher": 0.71, "net_spin_moment_mu_B": 0, "new_bonds_angstrom": {"O255–H281": 0.99}, "broken_bonds_angstrom": {"C11–O255": 2.71}}, {"eV_higher": 0.88, "net_spin_moment_mu_B": 0, "new_bonds_angstrom": {"C11–Si197": 2.18, "O255–H281": 0.96}, "broken_bonds_angstrom": {"C11–O255": 2.5}}, {"eV_higher": 1.11, "net_spin_moment_mu_B": 0, "new_bonds_angstrom": {"Si197–H281": 1.47}, "broken_bonds_angstrom": {"C1–Si197": 3.23}}, {"eV_higher": 1.82, "net_spin_moment_mu_B": 0, "new_bonds_angstrom": {"Si202–H281": 1.5}}, {"eV_higher": 1.99, "net_spin_moment_mu_B": 0, "new_bonds_angstrom": {"Si212–H281": 1.49}}, {"eV_higher": 2.42, "net_spin_moment_mu_B": 0, "new_bonds_angstrom": {"Si202–H281": 1.46}, "broken_bonds_angstrom": {"C12–Si202": 2.98}}, {"eV_higher": 2.47, "net_spin_moment_mu_B": 0, "new_bonds_angstrom": {"Si214–H281": 1.53}}, {"eV_higher": 2.8, "net_spin_moment_mu_B": 0, "new_bonds_angstrom": {"Si192–H281": 1.54}}, {"eV_higher": 2.86, "net_spin_moment_mu_B": 0, "new_bonds_angstrom": {"Si196–H281": 1.46}, "broken_bonds_angstrom": {"C8–Si196": 3.33}}, {"eV_higher": 2.89, "net_spin_moment_mu_B": 0, "new_bonds_angstrom": {"Si213–H281": 1.5}}]}}], "agreement_of_the_functionals": {"formation_energies_of_one_sign": "2 of 3"}, "run_times": ["r²SCAN relaxation in our DFT code, 30 runs (280 to 281 atoms): 40 to 771 s each on 16 vCPUs (AMD EPYC, AMD EPYC 9755, Intel Xeon, Intel Xeon 6975P-C).", "search of the defect's forms with the learned potential PET-MAD, 2 runs (281 atoms): 673 to 961 s each on 16 vCPUs (AMD EPYC).", "r²SCAN single point with a search for lower states in our DFT code, 6 runs (280 to 281 atoms): 90 to 195 s each on 16 vCPUs (AMD EPYC, Intel Xeon, Intel Xeon 6975P-C).", "r²SCAN rough single points on the proposed forms in our DFT code, 7 runs (281 atoms): 52 to 158 s each on 16 vCPUs (AMD EPYC, Intel Xeon).", "relaxations with a learned potential, and not DFT, 6 runs (281 atoms): 9 to 20 s each on one shared H100.", "HSE06 relaxation in our DFT code, 4 runs (280 to 281 atoms): 263 to 809 s each on 16 vCPUs (AMD EPYC, AMD EPYC 9755, Intel Xeon).", "HSE06 single point with a search for lower states in our DFT code (280 atoms): 31 s on one H200.", "HSE06 single point with a search for lower states in our DFT code, 4 runs (281 atoms): 544 to 1,329 s each on 32 vCPUs (AMD EPYC, Intel Xeon).", "HISS single point with a search for lower states in our DFT code, 3 runs (281 atoms): 537 to 1,192 s each on 32 vCPUs (AMD EPYC, Intel Xeon).", "HISS single point with a search for lower states in our DFT code (280 atoms): 70 s on one H200.", "TASK single point with a search for lower states in our DFT code, 4 runs (280 to 281 atoms): 89 to 307 s each on 16 vCPUs (AMD EPYC, Intel Xeon).", "HSE06 relaxation in our DFT code (560 atoms): 70 s on one H200.", "HSE06 relaxation in our DFT code, 3 runs (561 atoms): 39 to 65 s each on one H100."]}